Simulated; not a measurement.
{"formula": "MgZnPdO4", "space_group": "Imma", "property": "lattice thermal conductivity", "of": {"temperature_K": 300}, "method": {"name": "the phonons' Boltzmann equation with three-phonon, four-phonon and isotope scattering, and wave-like tunnelling between branches, on forces from r²SCAN", "program": "The DFT code, phono3py 4.13 and FourPhonon 1.3, with our own scripts for the force constants", "known_error": "In our test of r²SCAN near 300 K on 44 crystals that are bonded in three dimensions, it lay typically 13% above single crystals' measured values and 50% above polycrystals', and one in ten was off by a factor of 2."}, "notes": ["The conductivity is a mean over directions, for the perfect lattice as it is at 0 K, whether or not that survives to this temperature.", "The force constants were fitted to the forces in 100 randomly displaced supercells, with Born charges found by perturbation theory with r²SCAN.", "The strongest bonds set the cubic forces' share, which says little of a loosely held atom.", "The carriers' medians are weighted by the heat that each mode carries, and that of the free path needn't be the product of the other two. These medians follow whichever modes still carry the heat, so more scattering can raise them.", "Branches are counted from the lowest at each wavevector.", "The phonons' mesh has 630 wavevectors, and a listed mode's share of the heat is that of all its equivalent wavevectors together. The modes nearest Γ also stand for the longer waves that the mesh misses, so their shares, and those of the lowest frequencies, depend on the mesh.", "Tunnelling between branches is in the conductivity, and is left out of the shares of the heat and of the medians.", "The grains' walls are taken to scatter every phonon. The values by axis within one grain include tunnelling.", "The crystal is taken as perfectly ordered, and any mixing of its elements on one kind of site, as in a solid solution, would usually lower the conductivity, and greatly if their masses differ widely.", "An element's sites are numbered in the order in which the structure lists them.", "Wavevectors q are in the reciprocal axes of the conventional cell.", "The remaining notes are on the crystal's structure and ground state.", "The gap of an oxide of Zn, Cd, In or tetravalent Sn in r²SCAN is often half the real one."], "structure": {"cell": {"a": 5.909, "b": 6.044, "c": 8.466}, "sites": [["Mg", "4c", 0.25, 0.25, 0.25], ["Zn", "4e", 0, 0.25, 0.6468], ["Pd", "4a", 0, 0, 0], ["O", "8h", 0, 0.0209, 0.2368], ["O", "8i", 0.2274, 0.25, 0.0026]], "relaxed_in": "r²SCAN", "starting_structure": "a calculated one from the Alexandria database"}, "values": {"conductivity_W_per_m_K": 27, "conductivity_by_axis_W_per_m_K": {"a": 22, "b": 32, "c": 25}, "isotopically_pure_conductivity_W_per_m_K": 27, "conductivity_in_100_nm_grains_W_per_m_K": 11, "conductivity_by_axis_within_one_100_nm_grain_W_per_m_K": {"a": 11, "b": 13, "c": 8.7}, "frequency_below_which_heat_is_carried_in_100_nm_grains_cm-1": {"50%": 100, "90%": 281}, "percent_of_heat_by_the_lowest_three_branches_in_100_nm_grains": 67, "lattice_thermal_diffusivity_mm2_per_s": 9.4, "isochoric_heat_capacity_MJ_per_m3_K": 2.83, "heat_carriers": {"median_free_path_nm": 180, "median_speed_km_per_s": 3.5, "median_lifetime_ps": 40, "percent_of_heat_capacity_that_carries_half_the_heat": 0.7}, "frequency_below_which_heat_is_carried_cm-1": {"50%": 68, "90%": 198}, "percent_of_heat_by_frequency_cm-1": {"0 to 50": 32, "50 to 100": 43, "100 to 150": 12, "150 to 200": 4, "200 to 250": 4, "250 to 300": 2, "over 300": 4}, "percent_of_heat_by_branch": {"1": 22, "2": 45, "3": 18, "4": 1, "5": 1, "6": 1, "7 to 42": 13}, "modes_that_carry_the_most_heat": [{"branch": 2, "at": "q = (0, 0, 1/5)", "equivalent_wavevectors": 2, "frequency_cm-1": 30, "speed_km_per_s": 3.8, "lifetime_ps": 640, "percent_of_heat": 6.1}, {"branch": 2, "at": "q = (0, 1/7, 0)", "equivalent_wavevectors": 2, "frequency_cm-1": 31, "speed_km_per_s": 3.9, "lifetime_ps": 490, "percent_of_heat": 4.9}, {"branch": 2, "at": "q = (1/9, 0, 1/5)", "equivalent_wavevectors": 4, "frequency_cm-1": 35, "speed_km_per_s": 3.5, "lifetime_ps": 210, "percent_of_heat": 2.7}, {"branch": 3, "at": "q = (0, 1/7, 0)", "equivalent_wavevectors": 2, "frequency_cm-1": 58, "speed_km_per_s": 7.2, "lifetime_ps": 65, "percent_of_heat": 2.3}, {"branch": 3, "at": "q = (0, 1/7, 1/5)", "equivalent_wavevectors": 4, "frequency_cm-1": 77, "speed_km_per_s": 6.7, "lifetime_ps": 45, "percent_of_heat": 2.2}, {"branch": 3, "at": "q = (1/9, 1/7, 1/5)", "equivalent_wavevectors": 8, "frequency_cm-1": 84, "speed_km_per_s": 6.2, "lifetime_ps": 30, "percent_of_heat": 2.2}, {"branch": 2, "at": "q = (1/9, 1/7, 1/5)", "equivalent_wavevectors": 8, "frequency_cm-1": 49, "speed_km_per_s": 3.8, "lifetime_ps": 75, "percent_of_heat": 2.1}, {"branch": 1, "at": "q = (1/9, 1/7, 0)", "equivalent_wavevectors": 4, "frequency_cm-1": 38, "speed_km_per_s": 3.7, "lifetime_ps": 140, "percent_of_heat": 1.9}], "heat_capacity_weighted_anharmonic_linewidth_percent_of_frequency": 0.82, "cubic_forces_at_classical_thermal_displacements_percent_of_harmonic": 15, "four_phonon_percent_of_heat_carrying_phonons_scattering": 6, "tunnelling_percent_of_conductivity": 1}, "ground_state": {"method": "r²SCAN", "program": "dft", "energy_above_hull_meV_per_atom": 0, "magnetic_order": "none"}, "notes_on_the_results": {"notes": ["The conductivity would be 7% higher without four-phonon scattering, and 1% lower in the relaxation-time approximation.", "Our own correction for the longest sound waves, which phono3py's mesh samples poorly, gives 16% of the conductivity.", "By the fitted force constants, the lowest optical mode at Γ is 137 cm⁻¹, moving the atoms mostly along a, with 72% of its kinetic energy on Zn, 11% on O and 11% on Pd; and the lowest mode of the waves that double the cell, at q = (1/2, 0, 1/2), is 84 cm⁻¹, with 50% of its kinetic energy on Pd, 23% on O (12% on O2 and 11% on O1) and 22% on Zn. A mode can be low because its atoms are heavy, so these shares needn't show which atom is held most loosely.", "A separate calculation of its harmonic spectrum, by frozen waves, found no imaginary mode at its own wavevectors."]}, "run_times": {"this_property": ["Drawing of randomly displaced supercells: 2 s on 4 vCPUs (AMD EPYC).", "r²SCAN single point, 82 runs: from 6 s (56 atoms, 9 k-points) to 61 s (70 atoms, 3×3×3 k-mesh) on 16 vCPUs (AMD EPYC), summing to 19 min.", "r²SCAN single point, 22 runs: from 19 s to 24 s (both of those: 42 atoms, 12 k-points) on 4 vCPUs (AMD EPYC), summing to 8.3 min.", "r²SCAN DFPT permittivity and Born charges with their ground state (14 atoms, 144 k-points, further k-points of its own for the field's response): 37 s on 16 vCPUs (AMD EPYC).", "phono3py and FourPhonon, phonon Boltzmann transport with three-phonon scattering and randomly sampled four-phonon processes, after a fit of force constants to given forces (14 atoms, 630 three-phonon q-points): 3.8 min on 16 vCPUs (AMD EPYC).", "Together these used 6.7 vCPU-hours."]}}